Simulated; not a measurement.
{"formula": "Li6Po2Se", "space_group": "I4/mmm", "property": "orbital make-up of the electronic states", "method": {"name": "r²SCAN, with Löwdin's projections of the states", "program": "our DFT code", "known_error": "In our tests on 61 crystals, our DFT code and VASP agreed within 0.05 eV on a centre and 1 point on a share nine times in ten, but another choice of orbitals often changes a share by 10 to 60% of itself, and typically moves a centre by 0.1 eV, or by 0.3 for an early metal's d and 0.7 for a metal's p."}, "notes": ["Our DFT code projects the states on free atoms' orbitals, made orthogonal by Löwdin's method, and our own script averages over energy, so counts and shares are approximate.", "A shell's centre is the mean energy of the middle 80% of its filled states, over all its element's atoms, and its marks are the means around their 10% and 90% points. Its count includes its share of the bonds, so a formally empty shell has one too.", "Energies are from the valence-band top, and states are counted down to −17 eV. A shell may have gaps between its marks, so its centre is a mean and needn't be a level. Weight in a distant band can pull a mark far out, and the centre too.", "The shares of the highest filled and the lowest empty state are means over any states that are degenerate with them. Those within 0.3 eV can differ, since a flatter band nearby can outweigh that state.", "These states are calculated without spin–orbit coupling, which would split Po 6p and Se 4p.", "The remaining notes are on the crystal's structure and ground state.", "Nearly all the compounds of Po from which the hull is built are copies of like elements' compounds, so a missing competing phase is likelier than usual.", "Without spin–orbit coupling, the gap in r²SCAN of a compound of Pb, Bi or Po can be far wider than the real one, as it is in PbTe and Bi₂Te₃.", "With spin–orbit coupling a gap in r²SCAN is usually too narrow, so it needn't be nearer the real one than the gap without."], "caution": "Some of these results are doubtful; see the notes after them.", "values": {"filled_shells": {"Po 6p": {"electrons_per_atom": 5.3, "centre_eV": -1.38, "lower_mark_eV": -2.6, "upper_mark_eV": -0.4}, "Se 4p": {"electrons_per_atom": 5.4, "centre_eV": -2.0, "lower_mark_eV": -2.8, "upper_mark_eV": -1.0}}, "shares_within_0.3_eV_of_the_valence_band_top_percent": {"Po 6p": 90, "Se 4p": 7, "the rest": 3}, "shares_within_0.3_eV_of_the_conduction_band_bottom_percent": {"Po 6p": 2, "Se 4p": 1, "the rest": 97}, "shares_of_the_highest_filled_state_percent": {"Po 6p": 89, "Se 4p": 10, "the rest": 1}, "shares_of_the_lowest_empty_state_percent": {"the rest": 100}}, "structure": {"cell": {"a": 4.557, "c": 19.591}, "sites": [["Li", "4d", 0, 0.5, 0.25], ["Li", "8g", 0, 0.5, 0.0746], ["Po", "4e", 0, 0, 0.3378], ["Se", "2a", 0, 0, 0]], "relaxed_in": "r²SCAN", "starting_structure": "a guess, made by putting other elements into another crystal's structure, with its cell estimated from like compounds, by learned potentials and a fit to DFT's volumes"}, "ground_state": {"method": "r²SCAN", "program": "our DFT code", "energy_above_hull_meV_per_atom": 26, "magnetic_order": "none"}, "notes_on_the_results": {"notes": ["The rest of the states lies in shells that aren't named, such as most elements' outer s, or in no orbital, as between the atoms. At the conduction-band bottom it is so large that the named shells are a poor description. Most metals' empty p shells aren't projected on, so their neighbours' counts and shares take in part of that weight."]}, "run_times": {"this_property": ["Our DFT code, r²SCAN single point with density of states (9 atoms, 6×6×6 k-mesh, 13×13×13 k-mesh for the density of states): 8 s on 16 vCPUs (AMD EPYC)."]}}